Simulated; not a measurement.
{"formula": "CaC6", "space_group": "P6_3/mmc", "property": "relaxed structure and formation energy", "method": {"name": "r²SCAN", "program": "dft", "known_error": "On alloys and other crystals with few anions or none in our tests, it missed measured formation enthalpies by 0.05 eV per atom and volumes by 1.5% on average. Its competing phases and elements may have used any of our builds. Put on one zero, their energies agreed within 0.13 meV per atom in nine of ten, but about one magnetic run in fifty ended in another state."}, "notes": ["A learned potential took the relaxation's first steps, and DFT finished it. No distortion of lower symmetry was looked for, except any that an order of spins or orbitals brings, so the crystal may be unstable against one.", "The hull is built from a list of measured and predicted phases of these elements, in the same method. Most of those were relaxed by a learned potential and then loosely by DFT, which in a few left the potential's cell as it was.", "The states at the Fermi level are averaged over about 0.1 eV.", "The formation energy is relative to fcc Ca and graphite.", "Our list of phases has no other structure of this formula, so none was compared."], "values": {"formation_energy_eV_per_atom": -0.064, "energy_above_hull_meV_per_atom": 36, "cohesive_energy_eV_per_atom": 6.89, "band_gap_eV": 0.0, "states_at_fermi_level_per_eV_per_atom": 0.21, "unenhanced_sommerfeld_coefficient_mJ_per_K2_per_mol_of_atoms": 0.49, "density_g_per_cm3": 2.58, "volume_Å3_per_atom": 10.33, "magnetic_order": "none", "dimensions_of_bonding": 3, "is_polar": false, "nearest_neighbours_Å": {"C–C": 1.44, "Ca–C": 2.65}, "neighbours": {"Ca": "12 C at 2.65 Å", "C": "3 C at 1.44 Å and 2 Ca at 2.65 Å"}, "lowest_mixture_of_other_formulas": [{"formula": "C", "share_of_atoms": 0.643}, {"formula": "Ca2C3", "space_group": "C2/m", "share_of_atoms": 0.357, "formation_energy_eV_per_atom": -0.28, "structure_is_from": "our own calculations"}], "energy_above_that_mixture_meV_per_atom": 36}, "measured": ["Measured on CaC6 (R-3m): band gap 0 eV (a metal, no gap)."], "structure": {"cell": {"a": 4.33, "c": 8.908}, "sites": [["Ca", "2c", "1/3", "2/3", 0.25], ["C", "12i", 0.3333, 0, 0]], "relaxed_in": "r²SCAN", "before_relaxation": {"source": "a calculated one from the Open Quantum Materials Database", "space_group": "P6_3/mmc", "cell": {"a": 4.34, "c": 8.957}, "sites": [["Ca", "2c", "1/3", "2/3", 0.25], ["C", "12i", 0.3332, 0, 0]]}}, "notes_on_the_results": {"notes": ["Through its 12 C, Ca shares edges with 6 Ca.", "The relaxed crystal is itself among the listed phases, one built by analogy with a form of EuC₆.", "No moments survive from a start with parallel spins."]}, "run_times": {"relaxation_and_ground_state": ["The learned potential PET-MAD, first guess at the structure, which DFT may not use (14 atoms): 14 s on 4 vCPUs (AMD EPYC).", "r²SCAN single point, 4 runs (14 atoms): from 5 s (81 k-points, spin-polarised) to 11 s (864 k-points) on 4 vCPUs (AMD EPYC), summing to 30 s.", "r²SCAN relaxation, 2 runs (14 atoms, 7 steps): 6 s (324 k-points) and 10 s (864 k-points) on 16 vCPUs (AMD EPYC).", "r²SCAN single point with band energies (14 atoms, 405 k-points, bands at 147 k-points): 4 s on 16 vCPUs (AMD EPYC).", "Together these used 8.3 vCPU-minutes."]}}